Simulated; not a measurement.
{"formula": "Ni2Pt", "space_group": "Pnma", "property": "plasma frequency and Fermi velocity", "method": {"name": "r²SCAN", "program": "The DFT code and BoltzTraP2 26.3.1", "known_error": "In our tests on 28 metals, its plasma frequencies missed the measured ones by 13% in the median and were mostly too high, most of all in the magnets Fe and FeSn, at 1.7 and 2.6 times the measured."}, "notes": ["BoltzTraP2 interpolated the bands from 1558 irreducible k-points. The sums over the Fermi surface are at 300 K, without spin–orbit coupling. The plasma frequency is Drude's, unscreened. All electrons are taken to have one mean free path λ, which isn't calculated. Correlations that make electrons heavier are left out.", "These are the figures of the magnetic order that is given, and can change much with that order.", "The remaining notes are on the crystal's structure and ground state.", "r²SCAN can give a metal moments that are too large, or that the real one lacks, and can choose the wrong order."], "values": {"plasma_frequency_eV": 5.15, "rms_fermi_velocity_1e5_m_per_s": 3.28, "resistivity_times_mean_free_path_1e-16_ohm_m2": 8.51, "lowest_plasma_frequency_eV": 4.69, "highest_plasma_frequency_eV": 5.64, "resistivity_times_mean_free_path_along_best_axis_1e-16_ohm_m2": 7.18, "resistivity_times_mean_free_path_along_worst_axis_1e-16_ohm_m2": 9.49, "spin_polarisation_of_current_percent": 39}, "structure": {"cell": {"a": 5.169, "b": 3.699, "c": 7.735}, "sites": [["Ni", "4c", 0.1139, 0.25, 0.2473], ["Ni", "4c", 0.1267, 0.25, 0.9173], ["Pt", "4c", 0.1376, 0.25, 0.5893]], "relaxed_in": "r²SCAN", "starting_structure": "a calculated one from the Alexandria database"}, "ground_state": {"method": "r²SCAN", "program": "dft", "energy_above_hull_meV_per_atom": 6, "magnetic_order": "ferromagnetic"}, "notes_on_the_results": {"notes": ["The plasma frequency is 5.64 eV along a, 5.06 along c and 4.69 along b, with a root mean square of 5.15.", "The resistivity times λ is 7.18 × 10⁻¹⁶ Ω m² along a, 9.28 along b and 9.49 along c, with a harmonic mean of 8.51.", "The mean plasma frequency is 4.29 eV for the majority spin and 2.85 eV for the minority spin, which add in squares. In these sums the two spins have 0.12 and 1.04 states per eV and atom, with root-mean-square velocities of 8.66 and 1.92 × 10⁵ m/s. With one relaxation time, the current's spin polarisation is 39%, in favour of the majority spin."]}, "run_times": {"this_property": ["r²SCAN single point with band energies, 12 runs (12 atoms, 600 k-points, spin-polarised): from 26 s (bands at 99 k-points) to 62 s (bands at 320 k-points) on 16 vCPUs (AMD EPYC), summing to 9.5 min.", "BoltzTraP2, band interpolation and Boltzmann transport, 4 runs (12 atoms): from 49 s (25 bands, 99 irreducible k-points) to 65 s (26 bands, 1,558 irreducible k-points) on 4 vCPUs (AMD EPYC), summing to 3.6 min.", "Together these used 2.8 vCPU-hours."]}}